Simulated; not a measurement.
{"formula": "BaGa4O7", "space_group": "Pmn2_1", "property": "electric field gradients and quadrupole couplings", "method": {"name": "r²SCAN", "program": "dft", "known_error": "In our tests on 74 crystals, 83 quadrupole couplings of various elements lay typically 10% from the measured ones, and within 25% four times in five, though small ones can be far off."}, "notes": ["The gradients are for atoms at rest. Vzz is the tensor's principal value of largest size. A coupling is the size of eQVzz/h, for the isotope's tabulated quadrupole moment Q (Stone, IAEA, INDC(NDS)-0833, 2021). A site's number counts its element's sites in the structure's order.", "The remaining notes are on the crystal's structure and ground state.", "The gap in r²SCAN is typically 20 to 30% too narrow, by our tests."], "caution": "Some of these results are doubtful; see the notes after them.", "values": {"sites": {"Ba": {"Vzz_1e21_V_per_m2": 6.42, "asymmetry": 0.14, "isotope": "137Ba", "quadrupole_coupling_size_MHz": 36.6, "highest_NQR_line_MHz": 18.4}, "Ga1": {"Vzz_1e21_V_per_m2": 5.59, "asymmetry": 0.42, "Vzz_axis": "towards a neighbouring O", "isotope": "69Ga", "quadrupole_coupling_size_MHz": 23.1, "highest_NQR_line_MHz": 11.9}, "Ga2": {"Vzz_1e21_V_per_m2": -8.67, "asymmetry": 0.41, "Vzz_axis": "at 25° to its shortest bond (to O)", "isotope": "69Ga", "quadrupole_coupling_size_MHz": 35.8, "highest_NQR_line_MHz": 18.4}, "O1": {"Vzz_1e21_V_per_m2": -7.53, "asymmetry": 0.87, "isotope": "17O", "quadrupole_coupling_size_MHz": 4.66, "highest_NQR_line_MHz": 1.26}, "O2": {"Vzz_1e21_V_per_m2": 6.5, "asymmetry": 0.86, "isotope": "17O", "quadrupole_coupling_size_MHz": 4.03, "highest_NQR_line_MHz": 1.09}, "O3": {"Vzz_1e21_V_per_m2": 6.7, "asymmetry": 0.95, "isotope": "17O", "quadrupole_coupling_size_MHz": 4.15, "highest_NQR_line_MHz": 1.11}, "O4": {"Vzz_1e21_V_per_m2": -7.11, "asymmetry": 0.14, "isotope": "17O", "quadrupole_coupling_size_MHz": 4.4, "highest_NQR_line_MHz": 1.32}}}, "structure": {"cell": {"a": 13.109, "b": 5.237, "c": 4.985}, "sites": [["Ba", "2a", 0, 0.1772, 0], ["Ga", "4b", 0.1172, 0.6782, 0.4955], ["Ga", "4b", 0.249, 0.1871, 0.4841], ["O", "2a", 0, 0.8244, 0.3799], ["O", "4b", 0.1265, 0.7232, 0.8597], ["O", "4b", 0.1282, 0.3399, 0.4109], ["O", "4b", 0.2319, 0.8505, 0.3551]], "relaxed_in": "r²SCAN", "starting_structure": "a calculated one from the Alexandria database"}, "ground_state": {"method": "r²SCAN", "program": "dft", "energy_above_hull_meV_per_atom": 37, "magnetic_order": "none"}, "notes_on_the_results": {"notes": ["By Löwdin's projections, Ga1's p orbital along the axis of Vzz holds 0.41 electrons, and the two across it 0.43 each on average; Ga2's p orbital along the axis of Vzz holds 0.45 electrons, and the two across it 0.41 each on average. These counts move charge from anions to cations, so they compare only between sites with like neighbours, and to about 0.03 electron. In our tests an imbalance of under 0.2 electron followed the gradient poorly.", "Where the asymmetry is near 1, Vzz's sign and axis say little.", "The remaining notes are on the crystal's structure and ground state.", "The crystal lies 37 meV per atom above another structure of this formula, one built by analogy with a form of BaFe₄O₇, in space group P6_3/m."]}, "run_times": {"this_property": ["r²SCAN single point with electric field gradients (24 atoms, 100 k-points): 40 s on 4 vCPUs (AMD EPYC).", "r²SCAN single point (24 atoms, 100 k-points): 58 s on 4 vCPUs (AMD EPYC).", "Together these used 6.5 vCPU-minutes."]}}